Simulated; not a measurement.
{"formula": "BaAg3In2", "space_group": "P6/mmm", "property": "relaxed structure and formation energy", "method": {"name": "r²SCAN", "program": "dft", "known_error": "On alloys and other crystals with few anions or none in our tests, it missed measured formation enthalpies by 0.05 eV per atom and volumes by 1.5% on average. Its competing phases and elements may have used any of our builds. Put on one zero, their energies agreed within 0.13 meV per atom in nine of ten, but about one magnetic run in fifty ended in another state."}, "notes": ["A learned potential took the relaxation's first steps, and DFT finished it. No distortion of lower symmetry was looked for, except any that an order of spins or orbitals brings, so the crystal may be unstable against one.", "The hull is built from a list of measured and predicted phases of these elements, in the same method. Most of those were relaxed by a learned potential and then loosely by DFT, which in a few left the potential's cell as it was.", "In our tests the cohesive energies of 22 transition metals missed by 0.4 eV per atom on average, and a compound carries its elements' errors in proportion.", "The states at the Fermi level are averaged over about 0.1 eV.", "The formation energy is relative to bcc Ba, fcc Ag and tetragonal In."], "structure": {"cell": {"a": 6.107, "c": 4.607}, "sites": [["Ba", "1a", 0, 0, 0], ["Ag", "3g", 0.5, 0, 0.5], ["In", "2c", "1/3", "2/3", 0]], "relaxed_in": "r²SCAN", "before_relaxation": {"source": "a calculated one from the Alexandria database", "space_group": "P6/mmm", "cell": {"a": 6.278, "c": 4.523}, "sites": [["Ba", "1a", 0, 0, 0], ["Ag", "3g", 0.5, 0, 0.5], ["In", "2c", "1/3", "2/3", 0]]}}, "values": {"formation_energy_eV_per_atom": -0.247, "energy_above_hull_meV_per_atom": 80, "cohesive_energy_eV_per_atom": 2.82, "band_gap_eV": 0.0, "states_at_fermi_level_per_eV_per_atom": 0.57, "unenhanced_sommerfeld_coefficient_mJ_per_K2_per_mol_of_atoms": 1.35, "density_g_per_cm3": 7.71, "volume_Å3_per_atom": 24.8, "magnetic_order": "none", "dimensions_of_bonding": 3, "is_polar": false, "nearest_neighbours_Å": {"Ag–In": 2.9, "Ba–In": 3.53}, "neighbours": {"Ba": "6 In at 3.53 Å and 12 Ag at 3.82 Å", "Ag": "4 In at 2.90 Å, 4 Ag at 3.05 Å and 4 Ba at 3.82 Å [icosahedron]", "In": "6 Ag at 2.90 Å, 3 Ba at 3.53 Å and 3 In at 3.53 Å"}, "lowest_mixture_of_other_formulas": [{"formula": "BaIn2", "space_group": "Imma", "share_of_atoms": 0.5, "formation_energy_eV_per_atom": -0.655, "structure_is_from": "the Materials Project"}, {"formula": "Ag", "share_of_atoms": 0.5}], "energy_above_that_mixture_meV_per_atom": 80}, "notes_on_the_results": {"notes": ["Another structure of this formula, one from Alexandria in space group Cmcm, lies 29 meV per atom below the crystal. That structure has a formation energy of −0.276 eV per atom and 25.6 Å³ per atom, and is listed with 12 atoms in its primitive cell. On its own mesh of k-points, that structure's gap is zero in r²SCAN.", "No lower state came from starting with parallel spins."]}, "run_times": {"relaxation_and_ground_state": ["The learned potential PET-MAD, first guess at the structure, which DFT may not use (6 atoms): 11 s on 4 vCPUs (Intel Xeon).", "r²SCAN single point, 5 runs (6 atoms): from 11 s (288 k-points, light settings) to 20 s (288 k-points, spin-polarised, light settings) on 4 vCPUs (Intel Xeon), summing to 78 s.", "r²SCAN relaxation (6 atoms, 288 k-points, 5 steps): 23 s on 4 vCPUs (Intel Xeon).", "r²SCAN relaxation (6 atoms, 704 k-points, 5 steps): 18 s on 16 vCPUs (Intel Xeon).", "r²SCAN single point with band energies (6 atoms, 441 k-points, bands at 148 k-points): 31 s on 4 vCPUs (Intel Xeon).", "Together these used 14 vCPU-minutes."]}}